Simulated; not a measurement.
{"formula": "Ba6P2NBr3", "space_group": "C2/m", "property": "band gap", "method": {"name": "HSE06, without phonons or spin–orbit coupling, but for the values that name the coupling", "program": "dft", "known_error": "In our tests on 150 semiconductors to which it gave 1 to 4 eV, HSE06 missed the measured gap by 0.3 eV on average, and was up to about 1 eV too narrow in ionic ones."}, "notes": ["HSE06's band edges were sought on its k-mesh, at points where the ground state's bands lie at or near their edges, and where its own levels pointed to a narrower gap. So a place that symmetry doesn't fix is usually taken from those bands, and is only rough.", "Coordinates of k are in the reciprocal axes of the conventional cell."], "structure": {"cell": {"a": 7.765, "b": 13.457, "c": 8.258, "beta": 108.42}, "sites": [["Ba", "4i", 0.2348, 0, 0.7975], ["Ba", "8j", 0.2204, 0.1523, 0.2037], ["P", "4g", 0, 0.3337, 0], ["N", "2a", 0, 0, 0], ["Br", "2d", 0, 0.5, 0.5], ["Br", "4h", 0, 0.1719, 0.5]], "relaxed_in": "r²SCAN+rVV10", "starting_structure": "a calculated one from the Alexandria database"}, "values": {"band_gap_eV": 1.92, "gap_type": "indirect", "valence_top_at": "near k = (0.67, 0, −0.33)", "conduction_bottom_at": "zone-boundary point k = (0, 1, 0)", "least_direct_gap_eV": 1.96, "least_direct_gap_at": "zone-boundary point k = (0, 1, 0)", "band_gap_with_spin_orbit_eV": 1.9}, "ground_state": {"method": "r²SCAN+rVV10", "program": "dft", "energy_above_hull_meV_per_atom": 25, "band_gap_eV": 1.41, "magnetic_order": "none"}, "notes_on_the_results": {"notes": ["The gap with spin–orbit coupling is HSE06's, less the 0.02 eV that the coupling takes from the gap in r²SCAN on this structure."]}, "run_times": {"this_property": ["HSE06 single point with band energies (12 atoms, 36 k-points, bands at 6 k-points): 18 s on 32 vCPUs (Intel Xeon).", "r²SCAN single point, 2 runs (12 atoms): 11 s (3×3×3 k-mesh) and 21 s (100 k-points) on 4 vCPUs.", "r²SCAN single point with band energies, 2 runs (12 atoms, 3×3×3 k-mesh): 9 s (bands at 52 k-points) and 13 s (bands at 82 k-points) on 16 vCPUs (Intel Xeon).", "r²SCAN single point with band energies (12 atoms, 3×3×3 k-mesh, bands at 15 k-points): 19 s on 4 vCPUs (Intel Xeon).", "r²SCAN+SOC single point with band energies (12 atoms, 3×3×3 k-mesh, with a search for the band edges over many further k-points): 8 s on 16 vCPUs (AMD EPYC).", "Together these used 21 vCPU-minutes.", "Of these, the runs added for a study of the band edges with spin–orbit coupling (methods run: r²SCAN, r²SCAN+SOC) used 11 vCPU-minutes.", "A calculation may also rest on runs that weren't added for it."]}}